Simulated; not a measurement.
{"formula": "C24H34Cl2N4NiO4P2S4", "space_group": "P-1", "property": "Bader charges", "method": {"name": "r²SCAN+rVV10, with Bader's analysis of the density", "program": "our DFT code", "known_error": "In our tests on over 100 crystals, our DFT code's and VASP's mean charges of an element differed by 0.01 e in the median, and by about 0.3 e at most, in perchlorates, where our DFT code's match a calculation with all the electrons."}, "notes": ["Sites are numbered by element in the order of the structure's list, and are given only where an element's atoms differ by 0.05 e or more.", "A Bader charge is not an oxidation state: in a salt it's usually smaller, and in an alloy it also counts how the atoms share the space.", "Our own script averages the atoms' charges, and gives any maximum of the density on a bond between two like atoms of a non-metal or metalloid to those atoms."], "caution": "The crystal's structure or ground state is in some doubt; see the notes after the results.", "structure": {"cell": {"a": 7.744, "b": 10.01, "c": 11.703, "alpha": 112.99, "beta": 98.85, "gamma": 98.2}, "sites": [["N", "2i", 0.1418, 0.0213, 0.8874], ["N", "2i", 0.3658, 0.8881, 0.8213], ["H", "2i", 0.0627, 0.9986, 0.396], ["H", "2i", 0.0438, 0.3554, 0.3458], ["H", "2i", 0.1152, 0.4469, 0.9139], ["H", "2i", 0.1707, 0.5303, 0.1498], ["H", "2i", 0.1759, 0.7832, 0.4085], ["H", "2i", 0.2242, 0.0248, 0.3091], ["H", "2i", 0.1999, 0.276, 0.1693], ["H", "2i", 0.293, 0.6661, 0.1129], ["H", "2i", 0.3386, 0.8082, 0.3223], ["H", "2i", 0.3505, 0.9451, 0.4768], ["H", "2i", 0.3488, 0.4659, 0.9222], ["H", "2i", 0.3457, 0.7348, 0.5761], ["H", "2i", 0.4041, 0.5472, 0.16], ["H", "2i", 0.3787, 0.6823, 0.8204], ["H", "2i", 0.3989, 0.9534, 0.7755], ["H", "2i", 0.4302, 0.1759, 0.0848], ["H", "2i", 0.4974, 0.3433, 0.6], ["Ni", "1a", 0, 0, 0], ["C", "2i", 0.145, 0.9433, 0.3321], ["C", "2i", 0.1774, 0.3357, 0.3622], ["C", "2i", 0.242, 0.4448, 0.9683], ["C", "2i", 0.2596, 0.8645, 0.3879], ["C", "2i", 0.2388, 0.9193, 0.8846], ["C", "2i", 0.2629, 0.3542, 0.4823], ["C", "2i", 0.2661, 0.2913, 0.2636], ["C", "2i", 0.2794, 0.5532, 0.1061], ["C", "2i", 0.4333, 0.3279, 0.5054], ["C", "2i", 0.4378, 0.2652, 0.2841], ["C", "2i", 0.47, 0.7795, 0.8249], ["C", "2i", 0.4798, 0.7161, 0.5943], ["P", "2i", 0.1669, 0.1522, 0.8353], ["O", "2i", 0.028, 0.8323, 0.2126], ["O", "2i", 0.2306, 0.2974, 0.9652], ["S", "2i", 0.1723, 0.8369, 0.98], ["S", "2i", 0.3181, 0.1303, 0.7144], ["Cl", "2i", 0.1544, 0.4135, 0.6071]], "relaxed_in": "r²SCAN+rVV10", "starting_structure": "a measured one from the Crystallography Open Database"}, "values": {"mean_charges_e": {"N": -1.49, "H": 0.07, "Ni": 0.76, "C": 0.18, "P": 3.34, "O": -1.37, "S": -0.59, "Cl": -0.27}, "charges_of_unlike_sites_e": {"N1": -1.66, "N2": -1.32, "H1": 0.05, "H2": 0.08, "H3": 0.05, "H4": 0.02, "H5": 0.02, "H6": 0.05, "H7": 0.09, "H8": 0.05, "H9": 0.03, "H10": 0.03, "H11": 0.04, "H12": 0.06, "H13": 0.01, "H14": 0.06, "H15": 0.47, "H16": 0.06, "H17": 0.08, "C1": 0.43, "C2": 0.01, "C3": 0.44, "C4": -0.01, "C5": 1.01, "C6": 0.03, "C7": -0.04, "C8": 0.0, "C9": 0.02, "C10": -0.02, "C11": 0.37, "C12": -0.04, "S1": -0.1, "S2": -1.07}, "mean_basin_volumes_Å3": {"N": 13.8, "H": 6.6, "Ni": 13.1, "C": 9.7, "P": 4.7, "O": 14.0, "S": 32.8, "Cl": 32.6}}, "ground_state": {"method": "r²SCAN+rVV10", "program": "our DFT code", "energy_above_hull_meV_per_atom": 208, "magnetic_order": "none"}, "notes_on_the_results": {"notes": ["The basins leave out 2% of the cell, where the density is under 0.001 electrons per bohr³.", "The remaining notes are on the crystal's structure and ground state.", "In our tests on crystals of molecules, so narrow a gap in r²SCAN+rVV10 was typically 40 to 50% narrower than HSE06's."]}, "run_times": {"this_property": ["Our DFT code, r²SCAN+rVV10 single point with Bader charges (75 atoms, 60 k-points): 45 s on 16 vCPUs (AMD EPYC)."]}}